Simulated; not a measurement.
{"formula": "KBaSeBr", "space_group": "P4/mmm", "property": "effective masses", "method": {"name": "r²SCAN+rVV10 without spin–orbit coupling or phonons, as the bare bands' conductivity masses, averaged over each edge's carriers at 300 K", "program": "The DFT code and BoltzTraP2 26.3.1", "known_error": "In our tests against HSE06 with spin–orbit coupling, r²SCAN's mean masses were 8% off for the electrons of 12 semiconductors and 13% off for the holes of nine, which were mostly too light."}, "notes": ["A carrier's mass is the harmonic mean over directions.", "The distance to the next band is the least at one k-point, among the states within 0.1 eV of the edge.", "Spin–orbit coupling splits a degenerate valence top, and can make the holes' density-of-states mass lighter.", "The remaining notes are on the crystal's structure and ground state.", "The gap in r²SCAN+rVV10 is typically 20 to 30% too narrow, by our tests."], "structure": {"cell": {"a": 4.624, "c": 6.638}, "sites": [["K", "1a", 0, 0, 0], ["Ba", "1d", 0.5, 0.5, 0.5], ["Se", "1b", 0, 0, 0.5], ["Br", "1c", 0.5, 0.5, 0]], "relaxed_in": "r²SCAN+rVV10", "starting_structure": "a calculated one from the Alexandria database"}, "values": {"electron_mass_mₑ": 0.47, "electron_masses_by_direction_mₑ": {"in the ab plane": 0.34, "along c": 2.6}, "electron_density_of_states_mass_mₑ": 0.64, "effective_density_of_conduction_states_at_300_K_per_cm3": 1.3e+19, "conduction_bottom_at": "Γ", "distance_to_the_next_conduction_band_eV": 0.46, "hole_mass_mₑ": 0.76, "hole_masses_by_direction_mₑ": {"in the ab plane": 0.51, "along c": 28}, "hole_density_of_states_mass_mₑ": 2.5, "effective_density_of_valence_states_at_300_K_per_cm3": 1e+20, "valence_top_at": "Γ", "distance_to_the_next_valence_band_eV": 0.0}, "ground_state": {"method": "r²SCAN+rVV10", "program": "dft", "energy_above_hull_meV_per_atom": 54, "magnetic_order": "none"}, "notes_on_the_results": {"notes": ["Two bands meet at the valence top, to within 5 meV."]}, "run_times": {"this_property": ["r²SCAN+rVV10 single point with band energies, 5 runs (4 atoms, 64 k-points): from 7 s (bands at 50 k-points) to 22 s (bands at 143 k-points) on 4 vCPUs (Intel Xeon), summing to 58 s.", "r²SCAN+rVV10 single point with band energies, 2 runs (4 atoms, 64 k-points, bands at 320 k-points): 7 to 8 s each on 16 vCPUs (Intel Xeon).", "BoltzTraP2, band interpolation and Boltzmann transport (4 atoms, 5 bands, 661 irreducible k-points): 25 s on 4 vCPUs (AMD EPYC).", "Together these used 9.5 vCPU-minutes."]}}